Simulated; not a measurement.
{"formula": "Nb5Si3", "space_group": "P6_3/mcm", "property": "Bader charges", "method": {"name": "r²SCAN, with Bader's analysis of the density", "program": "our DFT code", "known_error": "In our tests on over 100 crystals, our DFT code's and VASP's mean charges of an element differed by 0.01 e in the median, and by about 0.3 e at most, in perchlorates, where our DFT code's match a calculation with all the electrons."}, "notes": ["A Bader charge is not an oxidation state: in a salt it's usually smaller, and in an alloy it also counts how the atoms share the space.", "Our own script averages the atoms' charges, and gives any maximum of the density on a bond between two like atoms of a non-metal or metalloid to those atoms.", "Electrons between the atoms, as in an electride, count as an atom's unless the density has a maximum there.", "The remaining notes are on the crystal's structure and ground state.", "A real form can lie above another if it is made at high pressure or temperature. DFT can also misrank two forms, as r²SCAN puts rutile above anatase, and hcp Co above bcc."], "values": {"mean_charges_e": {"Nb": 0.8, "Si": -1.34}, "mean_basin_volumes_Å3": {"Nb": 15.3, "Si": 17.8}}, "structure": {"cell": {"a": 7.556, "c": 5.25}, "sites": [["Nb", "4d", "1/3", "2/3", 0], ["Nb", "6g", 0.2507, 0, 0.25], ["Si", "6g", 0.6071, 0, 0.25]], "relaxed_in": "r²SCAN", "starting_structure": "a calculated one from the Materials Project"}, "ground_state": {"method": "r²SCAN", "program": "our DFT code", "energy_above_hull_meV_per_atom": 107, "magnetic_order": "none"}, "notes_on_the_results": {"notes": ["The remaining notes are on the crystal's structure and ground state.", "The crystal lies 107 meV per atom above another structure of this formula, a measured one (COD 1528784) in space group I4/mcm."]}, "run_times": {"this_property": ["Our DFT code, r²SCAN single point with Bader charges (16 atoms, 490 k-points): 24 s on 4 vCPUs (AMD EPYC)."]}}